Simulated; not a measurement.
{"material": "SrZrO₃/PbHfO₃ on SrSnO₃(001)", "family": "junctions of perovskite oxides", "design": {"substrate": "SrSnO3", "face": "001", "first": "SrZrO3", "second": "PbHfO3"}, "junction": "SrZrO₃/PbHfO₃ on SrSnO₃(001)", "structure": "perovskite", "substrate": "SrSnO₃", "face": "(001)", "method": {"program": "dft", "version": "0.2.0 for most permittivities and relaxations of superlattices", "settings": "PAW at 520 eV. Each layer is relaxed in r²SCAN as a strained bulk crystal. Its band edges are those of a dielectric-dependent hybrid, which is PBE0 with its share of exact exchange set once to the inverse of the layer's electronic permittivity in r²SCAN. r²SCAN adds the shifts from a finer k-mesh and from spin–orbit coupling. The potentials at the atoms of an r²SCAN superlattice line up the two layers, whose middles are held while the interfaces relax, and the barriers are the mean of its two interfaces'."}, "check_against_measurements": {"summary": "The barrier for holes was compared with five measured junctions (Schafranek et al., 2011; Treske et al., 2015; Baniecki et al., 2017; Kim et al., 2019; Hoffmann et al., 2026), which are too few for a verdict. Two of the five are photoemission values that their authors think 0.3 and 0.4 eV too small, and two more junctions were left out since laboratories disagree. Its mean error was 0.58 eV in a value, more than the measured values' mean size of 0.34 eV, and 0.43 eV in a change between two junctions, which beats predicting no change (0.73 eV) only through one of the five. Two barriers calculated as 1.1 eV were measured as 0.16 and 0.30 eV, and one calculated as −0.54 eV as 0.15 eV. HSE06, which hadn't been chosen beforehand, did better on the same five, with 0.37 eV in a value and 0.16 eV in a change. The barrier for electrons did worse than predicting no change, with a mean error of 1.2 eV on six junctions, whose values were derived from valence offsets and gaps, or from tunnelling fits that their authors call underestimates (Kim et al., 2017 and 2019; Cho et al., 2021). Alloys and the gaps are unchecked.", "properties": {"barrier for holes": {"bar": "missed, with too few cases, an error in a change of 0.43 eV, against a bar of 0.35 and 0.73 for predicting no change, and an error in a value of 0.58 eV, against a bar of 0.17", "least_change_taken_as_resolved": "0.75 eV"}}, "failed": {"barrier for electrons": "an error in a change of 0.83 eV, against a bar of 0.13 and 0.27 for predicting no change"}}, "warnings": "An alloy is one small ordered cell, the interfaces are undoped, and the atoms don't vibrate. Whether a layer could be grown, or would relax its strain, separate or take another structure, is untested. Each bulk layer keeps a centre of inversion, so a ferroelectric is calculated unpolarised. The superlattice's free planes can polarise. In five junctions with a titanate, barring their moves in the plane changed the r²SCAN line-up by up to 0.05 eV. Relaxed in the DFT code's r²SCAN, eleven alloys' lattice constants lay from 0.1% below to 0.8% above the interpolated ones, so an alloy's strains can be out by that much. Two B cations in equal amounts are in rock-salt order, whose gap may be far from a random alloy's. The layers share an AO plane at one interface and a BO₂ plane at the other, and the barriers are the mean of the two. Those planes leave no charge even where the cations' valences differ, so any electron gas is left out.", "definitions": "The barrier for electrons is the second layer's conduction edge less the first's, and that for holes is the first's valence edge less the second's. Of the four methods, the last is the result, and the only one that the check against measurements speaks of. The substrate only sets the lattice in the plane. Strain is positive under tension, against a lattice that in an alloy is interpolated linearly between calculated ones.", "barriers_from_the_first_layer_into_the_second_eV": {"r²SCAN": {"electrons": -0.426, "holes": -0.729}, "HSE06": {"electrons": -0.582, "holes": -1.027}, "dielectric-dependent hybrid": {"electrons": -0.76, "holes": -1.317}, "that hybrid with spin–orbit coupling": {"electrons": -1.128, "holes": -1.308}}, "calculated_alignment": "straddling (type I)", "layers": [{"material": "SrZrO₃", "is_an_ordered_model_of_an_alloy": false, "strains_along_the_cell_vectors_in_the_plane_percent": [-1.53, -1.53], "principal_strains_in_the_plane_percent": [-1.53, -1.53], "strain_along_the_growth_percent": 1.06, "mean_bonds_A": {"Zr–O": 2.09}, "mean_B_O_B_angles_degrees": {"in the plane": 153.9, "across the plane": 158.2}, "electronic_permittivity_r2scan": 4.25, "share_of_exact_exchange": 0.235, "orbitals_of_the_edges_r2scan": {"valence": {"O 2p": 0.977, "Zr 4p": 0.005, "Sr 5s": 0.009}, "conduction": {"O 2p": 0.026, "Zr 4d": 0.973}}, "gap_eV": {"r²SCAN": 4.265, "HSE06": 5.282, "dielectric-dependent hybrid": 5.903, "that hybrid with spin–orbit coupling": 5.894}, "structure_before_relaxing_A": {"symbols": ["O", "O", "O", "O", "O", "O", "O", "O", "O", "O", "O", "O", "Zr", "Zr", "Zr", "Zr", "Sr", "Sr", "Sr", "Sr"], "cell": [[5.723, 0.0, 0.0], [0.0, 5.723, 0.0], [0.0, 0.0, 8.296462]], "positions": [[1.287675, 1.573825, -0.207397], [4.149175, 1.287675, 0.207397], [1.573825, 4.435325, -0.207397], [4.435325, 4.149175, 0.207397], [0.286171, 0.0, 2.074116], [2.575329, 2.8615, 2.074116], [1.287675, 1.573825, 4.355628], [4.149175, 1.287675, 3.940834], [1.573825, 4.435325, 4.355628], [4.435325, 4.149175, 3.940834], [-0.286171, 0.0, 6.222347], [3.147671, 2.8615, 6.222347], [0.0, 0.0, 0.0], [2.8615, 2.8615, 0.0], [0.0, 0.0, 4.148231], [2.8615, 2.8615, 4.148231], [2.8615, 0.0, 2.074116], [0.0, 2.8615, 2.074116], [2.8615, 0.0, 6.222347], [0.0, 2.8615, 6.222347]]}, "structure_after_relaxing_A": {"symbols": ["O", "O", "O", "O", "O", "O", "O", "O", "O", "O", "O", "O", "Zr", "Zr", "Zr", "Zr", "Sr", "Sr", "Sr", "Sr"], "cell": [[5.723, 0.0, 0.0], [0.0, 5.723, 0.0], [0.0, 0.0, 8.307152]], "positions": [[1.176517, 1.685294, 8.007557], [4.038017, 1.176206, 0.299595], [1.684983, 4.546794, 8.007557], [4.546483, 4.037706, 0.299595], [0.38862, 0.095465, 2.076788], [2.47288, 2.956965, 2.076788], [1.176517, 1.685294, 4.453171], [4.038017, 1.176206, 3.853981], [1.684983, 4.546794, 4.453171], [4.546483, 4.037706, 3.853981], [5.33438, -0.095465, 6.230364], [3.25012, 2.766035, 6.230364], [0.0, 0.0, -0.0], [2.8615, 2.8615, -0.0], [0.0, 0.0, 4.153576], [2.8615, 2.8615, 4.153576], [2.888605, -0.169181, 2.076788], [-0.027105, 2.692319, 2.076788], [2.834395, 0.169181, 6.230364], [0.027105, 3.030681, 6.230364]]}}, {"material": "PbHfO₃", "is_an_ordered_model_of_an_alloy": false, "strains_along_the_cell_vectors_in_the_plane_percent": [-1.57, -1.57], "principal_strains_in_the_plane_percent": [-1.57, -1.57], "strain_along_the_growth_percent": 1.37, "mean_bonds_A": {"Hf–O": 2.08}, "mean_B_O_B_angles_degrees": {"in the plane": 156.8, "across the plane": 162.1}, "electronic_permittivity_r2scan": 5.78, "share_of_exact_exchange": 0.173, "orbitals_of_the_edges_r2scan": {"valence": {"O 2p": 0.756, "Pb 6s": 0.235}, "conduction": {"O 2s": 0.152, "O 2p": 0.084, "Hf 5s": 0.01, "Hf 6s": 0.006, "Hf 5d": 0.049, "Pb 6p": 0.698}}, "gap_eV": {"r²SCAN": 3.11, "HSE06": 3.673, "dielectric-dependent hybrid": 3.827, "that hybrid with spin–orbit coupling": 3.458}, "structure_before_relaxing_A": {"symbols": ["O", "O", "O", "O", "O", "O", "O", "O", "O", "O", "O", "O", "Hf", "Hf", "Hf", "Hf", "Pb", "Pb", "Pb", "Pb"], "cell": [[5.723, 0.0, 0.0], [0.0, 5.723, 0.0], [0.0, 0.0, 8.300194]], "positions": [[1.287675, 1.573825, -0.207511], [4.149175, 1.287675, 0.207511], [1.573825, 4.435325, -0.207511], [4.435325, 4.149175, 0.207511], [0.286142, 0.0, 2.075048], [2.575358, 2.8615, 2.075048], [1.287675, 1.573825, 4.357608], [4.149175, 1.287675, 3.942586], [1.573825, 4.435325, 4.357608], [4.435325, 4.149175, 3.942586], [-0.286142, 0.0, 6.225145], [3.147642, 2.8615, 6.225145], [0.0, 0.0, 0.0], [2.8615, 2.8615, 0.0], [0.0, 0.0, 4.150097], [2.8615, 2.8615, 4.150097], [2.8615, 0.0, 2.075048], [0.0, 2.8615, 2.075048], [2.8615, 0.0, 6.225145], [0.0, 2.8615, 6.225145]]}, "structure_after_relaxing_A": {"symbols": ["O", "O", "O", "O", "O", "O", "O", "O", "O", "O", "O", "O", "Hf", "Hf", "Hf", "Hf", "Pb", "Pb", "Pb", "Pb"], "cell": [[5.723, 0.0, 0.0], [0.0, 5.723, 0.0], [0.0, 0.0, 8.334609]], "positions": [[1.186072, 1.674164, 8.103573], [4.047572, 1.187336, 0.231036], [1.675428, 4.535664, 8.103573], [4.536928, 4.048836, 0.231036], [0.325686, 0.04057, 2.083652], [2.535814, 2.90207, 2.083652], [1.186072, 1.674164, 4.398341], [4.047572, 1.187336, 3.936269], [1.675428, 4.535664, 4.398341], [4.536928, 4.048836, 3.936269], [5.397314, -0.04057, 6.250957], [3.187186, 2.82093, 6.250957], [0.0, -0.0, 0.0], [2.8615, 2.8615, 0.0], [0.0, -0.0, 4.167305], [2.8615, 2.8615, 4.167305], [2.856115, -0.085265, 2.083652], [0.005385, 2.776235, 2.083652], [2.866885, 0.085265, 6.250957], [-0.005385, 2.946765, 6.250957]]}}], "superlattice": {"thicknesses_A": {"PbHfO₃": 22.9, "SrZrO₃": 27.0}, "atoms_held": [1, 3, 6, 8, 11, 14, 17, 20, 23, 26, 29, 31, 34, 36, 39, 42, 45, 48, 51, 53, 56, 59, 63, 66, 70, 73, 76, 79, 82, 85, 89, 92, 95, 98, 102, 105, 108, 111, 115, 118], "structure_before_relaxing_A": {"symbols": ["O", "O", "O", "O", "O", "O", "O", "O", "O", "O", "O", "O", "O", "O", "O", "O", "O", "O", "O", "O", "O", "O", "O", "O", "O", "O", "O", "O", "O", "O", "O", "O", "O", "Hf", "Hf", "Hf", "Hf", "Hf", "Hf", "Hf", "Hf", "Hf", "Hf", "Hf", "Pb", "Pb", "Pb", "Pb", "Pb", "Pb", "Pb", "Pb", "Pb", "Pb", "Pb", "O", "O", "O", "O", "O", "O", "O", "O", "O", "O", "O", "O", "O", "O", "O", "O", "O", "O", "O", "O", "O", "O", "O", "O", "O", "O", "O", "O", "O", "O", "O", "O", "O", "O", "O", "O", "O", "O", "O", "Zr", "Zr", "Zr", "Zr", "Zr", "Zr", "Zr", "Zr", "Zr", "Zr", "Zr", "Zr", "Zr", "Sr", "Sr", "Sr", "Sr", "Sr", "Sr", "Sr", "Sr", "Sr", "Sr", "Sr", "Sr", "Sr"], "cell": [[5.723, 0.0, 0.0], [0.0, 5.723, 0.0], [0.0, 0.0, 49.918419]], "positions": [[1.186072, 1.674164, 49.687383], [1.186072, 1.674164, 8.103573], [1.186072, 1.674164, 16.438182], [4.047572, 1.187336, 8.565645], [4.047572, 1.187336, 16.900254], [1.675428, 4.535664, 49.687383], [1.675428, 4.535664, 8.103573], [1.675428, 4.535664, 16.438182], [4.536928, 4.048836, 8.565645], [4.536928, 4.048836, 16.900254], [0.325686, 0.04057, 2.083652], [0.325686, 0.04057, 10.418261], [0.325686, 0.04057, 18.75287], [2.535814, 2.90207, 2.083652], [2.535814, 2.90207, 10.418261], [2.535814, 2.90207, 18.75287], [1.186072, 1.674164, 4.398341], [1.186072, 1.674164, 12.73295], [1.186072, 1.674164, 21.067559], [4.047572, 1.187336, 3.936269], [4.047572, 1.187336, 12.270878], [4.047572, 1.187336, 20.605487], [1.675428, 4.535664, 4.398341], [1.675428, 4.535664, 12.73295], [1.675428, 4.535664, 21.067559], [4.536928, 4.048836, 3.936269], [4.536928, 4.048836, 12.270878], [4.536928, 4.048836, 20.605487], [5.397314, 5.68243, 6.250957], [5.397314, 5.68243, 14.585566], [3.187186, 2.82093, 6.250957], [3.187186, 2.82093, 14.585566], [3.187186, 2.82093, 22.920175], [0.0, 0.0, -0.0], [0.0, 0.0, 8.334609], [0.0, 0.0, 16.669218], [2.8615, 2.8615, 8.334609], [2.8615, 2.8615, 16.669218], [0.0, 0.0, 4.167305], [0.0, 0.0, 12.501914], [0.0, 0.0, 20.836523], [2.8615, 2.8615, 4.167305], [2.8615, 2.8615, 12.501914], [2.8615, 2.8615, 20.836523], [2.856115, 5.637735, 2.083652], [2.856115, 5.637735, 10.418261], [2.856115, 5.637735, 18.75287], [0.005385, 2.776235, 2.083652], [0.005385, 2.776235, 10.418261], [0.005385, 2.776235, 18.75287], [2.866885, 0.085265, 6.250957], [2.866885, 0.085265, 14.585566], [5.717615, 2.946765, 6.250957], [5.717615, 2.946765, 14.585566], [5.717615, 2.946765, 22.920175], [1.176517, 1.685294, 24.697368], [1.176517, 1.685294, 33.00452], [1.176517, 1.685294, 41.311672], [4.038017, 1.176206, 25.296558], [4.038017, 1.176206, 33.60371], [4.038017, 1.176206, 41.910862], [4.038017, 1.176206, 0.299595], [1.684983, 4.546794, 24.697368], [1.684983, 4.546794, 33.00452], [1.684983, 4.546794, 41.311672], [4.546483, 4.037706, 25.296558], [4.546483, 4.037706, 33.60371], [4.546483, 4.037706, 41.910862], [4.546483, 4.037706, 0.299595], [0.38862, 0.095465, 27.073751], [0.38862, 0.095465, 35.380903], [0.38862, 0.095465, 43.688055], [2.47288, 2.956965, 27.073751], [2.47288, 2.956965, 35.380903], [2.47288, 2.956965, 43.688055], [1.176517, 1.685294, 29.450134], [1.176517, 1.685294, 37.757286], [1.176517, 1.685294, 46.064438], [4.038017, 1.176206, 28.850944], [4.038017, 1.176206, 37.158096], [4.038017, 1.176206, 45.465248], [1.684983, 4.546794, 29.450134], [1.684983, 4.546794, 37.757286], [1.684983, 4.546794, 46.064438], [4.546483, 4.037706, 28.850944], [4.546483, 4.037706, 37.158096], [4.546483, 4.037706, 45.465248], [5.33438, 5.627535, 22.920175], [5.33438, 5.627535, 31.227327], [5.33438, 5.627535, 39.534479], [5.33438, 5.627535, 47.841631], [3.25012, 2.766035, 31.227327], [3.25012, 2.766035, 39.534479], [3.25012, 2.766035, 47.841631], [-0.0, 0.0, 24.996963], [-0.0, 0.0, 33.304115], [-0.0, 0.0, 41.611267], [2.8615, 2.8615, 24.996963], [2.8615, 2.8615, 33.304115], [2.8615, 2.8615, 41.611267], [2.8615, 2.8615, 0.0], [-0.0, 0.0, 29.150539], [-0.0, 0.0, 37.457691], [-0.0, 0.0, 45.764843], [2.8615, 2.8615, 29.150539], [2.8615, 2.8615, 37.457691], [2.8615, 2.8615, 45.764843], [2.888605, 5.553819, 27.073751], [2.888605, 5.553819, 35.380903], [2.888605, 5.553819, 43.688055], [5.695895, 2.692319, 27.073751], [5.695895, 2.692319, 35.380903], [5.695895, 2.692319, 43.688055], [2.834395, 0.169181, 22.920175], [2.834395, 0.169181, 31.227327], [2.834395, 0.169181, 39.534479], [2.834395, 0.169181, 47.841631], [0.027105, 3.030681, 31.227327], [0.027105, 3.030681, 39.534479], [0.027105, 3.030681, 47.841631]]}, "structure_after_relaxing_A": {"symbols": ["O", "O", "O", "O", "O", "O", "O", "O", "O", "O", "O", "O", "O", "O", "O", "O", "O", "O", "O", "O", "O", "O", "O", "O", "O", "O", "O", "O", "O", "O", "O", "O", "O", "Hf", "Hf", "Hf", "Hf", "Hf", "Hf", "Hf", "Hf", "Hf", "Hf", "Hf", "Pb", "Pb", "Pb", "Pb", "Pb", "Pb", "Pb", "Pb", "Pb", "Pb", "Pb", "O", "O", "O", "O", "O", "O", "O", "O", "O", "O", "O", "O", "O", "O", "O", "O", "O", "O", "O", "O", "O", "O", "O", "O", "O", "O", "O", "O", "O", "O", "O", "O", "O", "O", "O", "O", "O", "O", "O", "Zr", "Zr", "Zr", "Zr", "Zr", "Zr", "Zr", "Zr", "Zr", "Zr", "Zr", "Zr", "Zr", "Sr", "Sr", "Sr", "Sr", "Sr", "Sr", "Sr", "Sr", "Sr", "Sr", "Sr", "Sr", "Sr"], "cell": [[5.723, 0.0, 0.0], [0.0, 5.723, 0.0], [0.0, 0.0, 49.918419]], "positions": [[1.226109, 1.616431, 49.578511], [1.186072, 1.674164, 8.103573], [1.187659, 1.671769, 16.42674], [4.047572, 1.187336, 8.565645], [4.047802, 1.185946, 16.895543], [1.623251, 4.487683, 49.575656], [1.675428, 4.535664, 8.103573], [1.670159, 4.528821, 16.441735], [4.536928, 4.048836, 8.565645], [4.54212, 4.043377, 16.904708], [0.273314, -0.096393, 2.075825], [0.325686, 0.04057, 10.418261], [0.320843, 0.070179, 18.752434], [2.585764, 2.756737, 2.089482], [2.535814, 2.90207, 10.418261], [2.532787, 2.82636, 18.750853], [1.221425, 1.634582, 4.415176], [1.186072, 1.674164, 12.73295], [1.228147, 1.633577, 21.131365], [4.043373, 1.175705, 3.958188], [4.047572, 1.187336, 12.270878], [4.039898, 1.175538, 20.625281], [1.639968, 4.49692, 4.410613], [1.675428, 4.535664, 12.73295], [1.677553, 4.532634, 21.085302], [4.542498, 4.037576, 3.956574], [4.536928, 4.048836, 12.270878], [4.538671, 4.046548, 20.586147], [5.387906, 5.656035, 6.252609], [5.397314, 5.68243, 14.585566], [3.197343, 2.794115, 6.255092], [3.187186, 2.82093, 14.585566], [3.213451, 2.787269, 22.903191], [-0.000977, 0.033263, -0.02941], [0.0, 0.0, 8.334609], [0.003807, 0.00028, 16.670633], [2.8615, 2.8615, 8.334609], [2.859843, 2.868585, 16.669344], [0.006536, 0.026398, 4.169451], [0.0, 0.0, 12.501914], [-0.000542, -0.007715, 20.844511], [2.855714, 2.888048, 4.17615], [2.8615, 2.8615, 12.501914], [2.862831, 2.883355, 20.833713], [2.884741, 5.874277, 2.083765], [2.856115, 5.637735, 10.418261], [2.869771, 5.719185, 18.769616], [-0.022973, 3.007837, 2.084321], [0.005385, 2.776235, 10.418261], [0.000489, 2.77835, 18.734592], [2.870243, 0.126437, 6.254159], [2.866885, 0.085265, 14.585566], [5.717222, 2.987647, 6.254065], [5.717615, 2.946765, 14.585566], [5.724249, 2.906316, 22.905496], [1.175444, 1.698462, 24.73161], [1.176517, 1.685294, 33.00452], [1.176571, 1.685839, 41.310736], [4.051128, 1.193715, 25.278641], [4.038017, 1.176206, 33.60371], [4.037747, 1.177185, 41.909559], [4.015876, 1.135032, 0.183582], [1.736226, 4.599211, 24.754754], [1.684983, 4.546794, 33.00452], [1.684675, 4.547669, 41.31057], [4.53565, 4.059194, 25.337223], [4.546483, 4.037706, 33.60371], [4.546397, 4.0384, 41.909302], [4.580384, 4.005834, 0.182706], [0.382534, 0.10543, 27.073719], [0.38862, 0.095465, 35.380903], [0.386895, 0.096722, 43.685763], [2.47526, 2.944545, 27.075045], [2.47288, 2.956965, 35.380903], [2.47286, 2.958753, 43.683628], [1.178091, 1.684346, 29.453297], [1.176517, 1.685294, 37.757286], [1.176157, 1.687374, 46.054148], [4.03984, 1.177556, 28.855863], [4.038017, 1.176206, 37.158096], [4.035681, 1.176465, 45.464617], [1.685938, 4.547024, 29.447354], [1.684983, 4.546794, 37.757286], [1.684178, 4.548957, 46.054864], [4.547694, 4.036761, 28.852652], [4.546483, 4.037706, 37.158096], [4.547531, 4.038475, 45.464866], [5.370423, 5.701016, 22.905521], [5.334834, 5.626652, 31.22805], [5.33438, 5.627535, 39.534479], [5.344109, 5.636345, 47.840629], [3.250209, 2.767256, 31.228503], [3.25012, 2.766035, 39.534479], [3.241739, 2.772103, 47.831819], [0.00431, -0.022879, 24.997722], [0.0, 0.0, 33.304115], [-0.000579, 0.000927, 41.609604], [2.860786, 2.869421, 25.007429], [2.8615, 2.8615, 33.304115], [2.86169, 2.862612, 41.608112], [2.85926, 2.898309, -0.028816], [-0.000108, -0.001275, 29.150825], [0.0, 0.0, 37.457691], [0.000124, 0.002435, 45.761016], [2.862583, 2.862073, 29.152858], [2.8615, 2.8615, 37.457691], [2.859334, 2.86433, 45.755763], [2.889256, 5.562228, 27.067296], [2.888605, 5.553819, 35.380903], [2.886974, 5.556262, 43.685296], [5.696042, 2.680339, 27.079961], [5.695895, 2.692319, 35.380903], [5.696027, 2.693993, 43.685666], [2.836356, 0.158935, 22.9029], [2.834172, 0.16959, 31.226212], [2.834395, 0.169181, 39.534479], [2.832823, 0.177363, 47.836273], [0.026938, 3.030148, 31.227622], [0.027105, 3.030681, 39.534479], [0.027259, 3.035625, 47.837325]]}}, "run_times": ["r²SCAN relaxation of a strained layer in the DFT code, 4 runs (20 atoms): 44 to 101 s each on 16 vCPUs (Intel Xeon).", "r²SCAN bands and permittivity of a strained layer in the DFT code, 2 runs (20 atoms): 114 to 167 s each on 16 vCPUs (AMD EPYC, Intel Xeon).", "r²SCAN, HSE06, dielectric-dependent hybrid and spin–orbit levels of a strained layer in the DFT code, 2 runs (20 atoms): 196 to 284 s each on 16 vCPUs (AMD EPYC, Intel Xeon).", "r²SCAN relaxation of the superlattice (120 atoms): 437 s on 16 vCPUs (Intel Xeon)."]}